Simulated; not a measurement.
{"formula": "HgPtTeO6", "space_group": "P-31c", "property": "refractive index and optical absorption", "method": {"name": "r²SCAN by independent particles, moved to HSE06's gap, without excitons, local fields, phonons or spin–orbit coupling", "program": "dft", "known_error": "In our tests on 54 crystals with direct gaps over 1.2 eV, it missed the refractive index measured below the gap by 3% on average, while Abbe numbers were about a quarter too high, and absorption near the edge was often only half the measured."}, "notes": ["If p, d or f levels of Hg, Pt and Te form a band edge, spin–orbit coupling mixes them, which can brighten a weak or forbidden transition, though not one that parity forbids, and can shrink the spread between polarisations.", "The onsets share the error of HSE06's gap. We have no test on such crystals, and in our tests on nine compounds of Pd, Pt or Ir without moments, none an oxide, fluoride or chloride, HSE06 missed the measured gap by 0.3 eV on average, either way.", "The remaining notes are on the crystal's structure and ground state.", "In our tests on compounds of Rh, Ir, Pd, Pt or Au with oxygen or a halogen, the gap in r²SCAN was typically 30 to 50% narrower than HSE06's, which may itself be too wide."], "caution": "Some of these results are doubtful; see the notes after them.", "values": {"refractive_index_at_long_wavelengths": 2.31, "electronic_permittivity": 5.33, "refractive_index_at_589_nm": 2.43, "refractive_index_at_589_nm_by_polarisation": {"across c": 2.5, "along c": 2.28}, "birefringence_at_long_wavelengths": 0.18, "birefringence_at_589_nm": 0.216, "abbe_number": null, "onset_of_direct_absorption_at_1_per_μm_eV": 2.86, "onset_above_band_gap_eV": 0.62, "onset_of_direct_absorption_at_10_per_μm_eV": 3.54, "direct_absorption_at_589_nm_per_μm": 0, "efficiency_of_an_ideal_solar_cell_0.5_μm_thick_by_direct_absorption_percent": 4.9}, "structure": {"cell": {"a": 5.233, "c": 9.877}, "sites": [["Hg", "2b", 0, 0, 0], ["Pt", "2c", "1/3", "2/3", 0.25], ["Te", "2d", "2/3", "1/3", 0.25], ["O", "12i", 0.0082, 0.3701, 0.6417]], "relaxed_in": "r²SCAN", "starting_structure": "a calculated one from the Alexandria database"}, "ground_state": {"method": "r²SCAN", "program": "dft", "energy_above_hull_meV_per_atom": 0, "magnetic_order": "none"}, "notes_on_the_results": {"notes": ["Every transition is moved up by 1.10 eV, which makes the least direct gap 2.35 eV, as in HSE06. The band gap in HSE06 is 2.24 eV, and without phonons nothing is absorbed between the two.", "The transition across r²SCAN's least direct gap, at Γ, is forbidden or nearly so: its Kane energy 2|p|²/m is under 0.01 eV. The first transition at that point whose mean Kane energy is 1 eV or more lies 1.50 eV higher.", "Direct absorption that is under 1 per μm, but can still matter in a thick piece, begins at the least direct gap of 2.35 eV.", "Some polarisation reaches 1 per μm at 2.78 eV, and at 3.46 eV all of them do, a spread of 0.68 eV. By axis, it is first reached at 2.78 eV across c and 3.46 eV along c.", "Up to 9 eV, the mean ε₂, smoothed by 0.1 eV, has peaks of 5.5 at 4.6 eV and 6.5 at 6.7 eV.", "The mean index rises by 0.1117 from 656 to 486 nm, for an Abbe number of 12.8, which doesn't count, since the crystal absorbs at or near those wavelengths.", "Sunlight (AM1.5G) offers 9.9 mA/cm² above the band gap of 2.24 eV, of which a film 500 nm thick on a mirror, with no reflection at its front, absorbs 2.8 by direct transitions. With only the radiative loss of a perfect absorber with that gap, a film's efficiency would be 4.9%.", "Spin–orbit coupling, which is left out, narrows the least direct gap by 0.10 eV, and may move the onsets by as much."]}, "run_times": {"this_property": ["HSE06 single point with band energies (18 atoms, 75 k-points, bands at 4 k-points): 35 s on 16 vCPUs (Intel Xeon).", "r²SCAN single point with independent-particle optics (18 atoms, 75 k-points, 152 bands, k·p interpolation between the k-points): 81 s on 4 vCPUs (Intel Xeon).", "r²SCAN single point with independent-particle optics (18 atoms, 75 k-points, 1 k-point for the optics, 34 empty bands): 21 s on 4 vCPUs (Intel Xeon).", "Together these used 16 vCPU-minutes."]}}